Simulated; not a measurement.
{"formula": "C9H7BrCuN3O2", "space_group": "P-1", "property": "relaxed structure and formation energy", "method": {"name": "r²SCAN+rVV10", "program": "dft", "known_error": "On molecular and organic crystals with hydrogen in our tests, none with a Hubbard U, it put 14 formation energies 0.1 eV per atom below their measured enthalpies, and made volumes 5% too small, on average. Its competing phases and elements may have used any of our builds. Put on one zero, their energies agreed within 0.13 meV per atom in nine of ten, but about one magnetic run in fifty ended in another state."}, "notes": ["DFT took every step of the relaxation. No distortion of lower symmetry was looked for, except any that an order of spins or orbitals brings, so the crystal may be unstable against one.", "The hull is built from a list of measured and predicted phases of these elements, in the same method. Most of those were relaxed by a learned potential and then loosely by DFT, which in a few left the potential's cell as it was.", "In our tests the cohesive energies of 22 transition metals missed by 0.4 eV per atom on average, and a compound carries its elements' errors in proportion.", "The formation energy leaves out zero-point energy, which matters with so much hydrogen.", "An organic compound can lie far above the hull and still keep, since its bonds change only over high barriers.", "The groups are judged by their atoms' distances, and leave out bonds to metals.", "A label such as C1 counts that element's sites, in the structure's order.", "The formation energy is relative to fcc Cu, graphite, O₂ molecules, N₂ molecules, H₂ molecules and solid Br₂.", "Our list of phases has no other structure of this formula, so none was compared.", "r²SCAN binds monovalent Cu in halides too weakly against divalent Cu and the metal, by 0.3 to 0.5 eV for each Cu atom in our tests against measurement. So it makes the real CuCl, CuBr and CuI unstable, and halides with less Cu too stable.", "r²SCAN+rVV10 puts Cu's and Ag's filled d levels too high, so such a compound's gap is typically 0.6 to 1.1 eV too narrow, and can close."], "caution": "Some of these results are doubtful; see the notes after them.", "structure": {"cell": {"a": 3.817, "b": 6.545, "c": 18.877, "alpha": 93.52, "beta": 91.83, "gamma": 96.35}, "sites": [["Cu", "2i", 0.1232, 0.198, 0.0222], ["C", "2i", -0.0036, 0.9107, 0.8284], ["C", "2i", 0.1529, 0.6196, 0.8501], ["C", "2i", 0.2036, 0.8342, 0.4307], ["C", "2i", 0.474, 0.3469, 0.746], ["C", "2i", 0.3789, 0.5392, 0.7302], ["C", "2i", 0.442, 0.5116, 0.3894], ["C", "2i", 0.3482, 0.7053, 0.3745], ["C", "2i", 0.6106, 0.2255, 0.6935], ["C", "2i", 0.4215, 0.6113, 0.6627], ["O", "2i", 0.1733, 0.78, 0.492], ["O", "2i", 0.1117, 0.0097, 0.4103], ["N", "2i", -0.0023, 0.2254, 0.1198], ["N", "2i", 0.1303, 0.8487, 0.7688], ["N", "2i", 0.2309, 0.6619, 0.783], ["H", "2i", 0.1113, 0.9444, 0.1639], ["H", "2i", 0.2106, 0.4835, 0.8757], ["H", "2i", 0.0076, 0.0892, 0.4509], ["H", "2i", 0.4416, 0.2914, 0.7986], ["H", "2i", 0.4072, 0.4571, 0.442], ["H", "2i", 0.6843, 0.0757, 0.7049], ["H", "2i", 0.345, 0.7605, 0.6516], ["Br", "2i", 0.4027, 0.7583, 0.053]], "relaxed_in": "r²SCAN+rVV10", "before_relaxation": {"source": "a measured one from the Crystallography Open Database", "space_group": "P-1", "cell": {"a": 3.874, "b": 7.524, "c": 18.155, "alpha": 84.58, "beta": 88.17, "gamma": 81.55}, "sites": [["Cu", "2i", 0.1947, 0.1732, 0.0244], ["C", "2i", 0.042, 0.897, 0.8205], ["C", "2i", 0.0816, 0.6199, 0.8464], ["C", "2i", 0.2109, 0.835, 0.4318], ["C", "2i", 0.3508, 0.3428, 0.7413], ["C", "2i", 0.3562, 0.5266, 0.7257], ["C", "2i", 0.3635, 0.5237, 0.3914], ["C", "2i", 0.3663, 0.7085, 0.3768], ["C", "2i", 0.4896, 0.2253, 0.6896], ["C", "2i", 0.4963, 0.594, 0.6591], ["O", "2i", 0.0588, 0.7755, 0.4886], ["O", "2i", 0.2443, 0.002, 0.4171], ["N", "2i", 0.0302, 0.2274, 0.125], ["N", "2i", 0.1877, 0.8308, 0.7608], ["N", "2i", 0.2088, 0.6493, 0.7779], ["H", "2i", 0.0078, 0.9796, 0.1751], ["H", "2i", 0.073, 0.5062, 0.8707], ["H", "2i", 0.1616, 0.0592, 0.4514], ["H", "2i", 0.2555, 0.2987, 0.7857], ["H", "2i", 0.2663, 0.4792, 0.4356], ["H", "2i", 0.486, 0.102, 0.6995], ["H", "2i", 0.4953, 0.7175, 0.6487], ["Br", "2i", 0.3342, 0.7818, 0.0585]]}}, "values": {"formation_energy_eV_per_atom": -0.202, "energy_above_hull_meV_per_atom": 228, "cohesive_energy_eV_per_atom": 5.05, "band_gap_eV": 1.18, "gap_is_direct": true, "least_direct_gap_eV": 1.18, "density_g_per_cm3": 2.36, "volume_Å3_per_atom": 10.16, "magnetic_order": "none", "covalent_groups_of_non_metals_per_formula_unit": {"C9H7N3O2": 1}, "dimensions_of_bonding": 1, "is_polar": false, "nearest_neighbours_Å": {"O–H": 1.02, "C–H": 1.08, "C–O": 1.24, "C–N": 1.31, "C–C": 1.38, "Cu–N": 1.92, "Cu–Br": 2.34}, "neighbours": {"Cu": "1 N at 1.92 Å, 3 Br (1 at 2.34, 1 at 2.47 and 1 at 3.26 Å) and 1 Cu at 2.73 Å [CuNBr₃, with angles of 86 to 143°; 1 more Br at 3.71 Å]", "C1 and C2": "1 H at 1.08 Å and 2 N at 1.31 to 1.36 Å (N–C–N 109 to 114°)", "C3": "2 O at 1.24 and 1.31 Å (123° apart) and 1 C at 1.47 Å", "C4, C6, C8 and C9": "1 H at 1.08 Å and 2 C at 1.38 to 1.40 Å (C–C–C 119 to 120°)", "C5": "2 C at 1.39 Å and 1 N at 1.41 Å", "C7": "3 C (2 at 1.40 and 1 at 1.47 Å)", "O1": "1 C at 1.24 Å", "O2": "1 H at 1.02 Å and 1 C at 1.31 Å", "N1": "2 C at 1.33 and 1.36 Å (104° apart) and 1 Cu at 1.92 Å", "N2": "1 C at 1.31 Å and 1 N at 1.36 Å (C–N–N 103°)", "N3": "2 C at 1.35 and 1.41 Å and 1 N at 1.36 Å", "H1, H2, H4, H5, H6 and H7": "1 C at 1.08 Å", "H3": "1 O at 1.02 Å, facing 1 O at 1.56 Å (O–H···O 175°)", "Br": "3 Cu (1 at 2.34, 1 at 2.47 and 1 at 3.26 Å, the nearest two 105° apart)"}, "shortest_distances_of_other_pairs_Å": {"Cu–C": 2.9}, "lowest_mixture_of_other_formulas": [{"formula": "C", "share_of_atoms": 0.348}, {"formula": "NH4Br", "space_group": "P-43m", "share_of_atoms": 0.261, "formation_energy_eV_per_atom": -0.6, "structure_is_from": "the Materials Project"}, {"formula": "NH4HCO3", "space_group": "Pccn", "share_of_atoms": 0.217, "formation_energy_eV_per_atom": -0.965, "structure_is_from": "the Materials Project"}, {"formula": "C3H3O3N3", "space_group": "C2/c", "share_of_atoms": 0.087, "formation_energy_eV_per_atom": -0.711, "structure_is_from": "the Materials Project"}, {"formula": "N2", "space_group": "P4_2/mnm", "share_of_atoms": 0.043, "formation_energy_eV_per_atom": -0.047, "structure_is_from": "the Materials Project"}, {"formula": "Cu", "share_of_atoms": 0.043}], "energy_above_that_mixture_meV_per_atom": 228}, "measured": ["The calculation began from the structure of COD 8107569 (Yuan and Xia, Zeitschrift für Kristallographie - New Crystal Structures, 2023, doi:10.1515/ncrs-2023-0224).", "Measured: volume 11.33 Å³/atom (298 K, diffraction)."], "notes_on_the_results": {"notes": ["The crystal's relaxation moved far from the starting structure.", "Its volume ends 10% smaller and its cell's b ends 13% shorter than in the measured structure from which it began. The calculation leaves out thermal and zero-point expansion.", "Through its 1 N and 3 Br, Cu shares edges with 2 Cu, and corners with 2 Cu (Cu–Br–Cu 105°). That count leaves out C and O.", "The strongest bonds, judged by their lengths, form chains, and the shortest contact between those is O–H at 1.56 Å. Between atoms other than H it is O–O at 2.57 Å.", "Started from a learned potential's guess instead, DFT ends with 44 of the 46 atoms over 0.15 Å from the places that are given, by up to 0.84 Å for H, in a cell that is strained by up to 24%. That is 48 meV higher for all 46 atoms together, though on another k-mesh.", "No moments survive from a start with parallel spins.", "The band gap is direct, at the zone-boundary point k = (0, 0.5, −0.5). The valence bands are as high at a point near k = (0.02, 0.4, −0.54), to within 0.01 eV. Here k is in the reciprocal axes of the conventional cell."]}, "run_times": {"relaxation_and_ground_state": ["The learned potential PET-MAD, first guess at the structure, which DFT may not use (46 atoms): 22 s on 4 vCPUs (Intel Xeon).", "r²SCAN+rVV10 single point, 2 runs (46 atoms, spin-polarised): 13 s (20 k-points) and 16 s (18 k-points) on 16 vCPUs (AMD EPYC).", "r²SCAN+rVV10 relaxation, 7 runs (46 atoms): from 16 s (24 k-points, 2 steps) to 46 s (24 k-points, 10 steps) on 16 vCPUs, summing to 3.5 min.", "r²SCAN+rVV10 single point with band energies, 3 runs (46 atoms, 24 k-points): from 9 s (bands at 30 k-points) to 20 s (bands at 98 k-points) on 16 vCPUs (AMD EPYC), summing to 42 s.", "Together these used 77 vCPU-minutes."]}}